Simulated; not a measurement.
{"formula": "ScOCl", "space_group": "Pmmn", "property": "spin–orbit splittings at the band edges", "method": {"name": "r²SCAN with spin–orbit coupling", "program": "dft", "known_error": "In our tests on 11 semiconductors with no atom heavier than tellurium, r²SCAN's split-off energies were typically 5% under the measured ones (in Carrier and Wei, arXiv:cond-mat/0403409), while its gaps are usually too narrow, and its spin splittings have had only one test against measurement (Sakano et al., arXiv:1205.3005)."}, "notes": ["The bands, and so the gap, were made self-consistent with spin–orbit coupling, with no atom moved.", "The crystal has an inversion, which with time reversal keeps every level twofold, so no band's spins are split.", "The remaining notes are on the crystal's structure and ground state.", "The gap in r²SCAN+rVV10 is typically 20 to 30% too narrow, by our tests."], "values": {"r²SCAN_gap_without_the_coupling_eV": 4.78, "r²SCAN_gap_with_the_coupling_eV": 4.77, "valence_top_at": "Γ", "conduction_bottom_at": "Γ", "valence_spin_splitting_meV": 0, "valence_spin_splitting_coefficient_α_eV_Å": 0, "conduction_spin_splitting_meV": 0, "conduction_spin_splitting_coefficient_α_eV_Å": 0}, "structure": {"origin_choice": 2, "cell": {"a": 3.46, "b": 3.941, "c": 8.097}, "sites": [["Sc", "2a", 0.25, 0.25, 0.1162], ["O", "2b", 0.25, 0.75, 0.0384], ["Cl", "2b", 0.25, 0.75, 0.6606]], "relaxed_in": "r²SCAN+rVV10", "starting_structure": "a calculated one from the Materials Cloud three-dimensional crystals database, as copied in the data set Massive Atomic Diversity"}, "ground_state": {"method": "r²SCAN+rVV10", "program": "dft", "energy_above_hull_meV_per_atom": 18, "magnetic_order": "none"}, "notes_on_the_results": {"notes": ["Without the coupling, neither edge is a threefold level that lies clear of the other bands, so no split-off energy is given.", "The remaining notes are on the crystal's structure and ground state.", "The crystal lies 18 meV per atom above another structure of this formula, one built by analogy with a form of YOCl, in space group R-3m."]}, "run_times": {"this_property": ["r²SCAN single point, 2 runs (6 atoms): 5 s (80 k-points) and 8 s (336 k-points) on 4 vCPUs (AMD EPYC).", "r²SCAN single point with band energies, 2 runs (6 atoms, 80 k-points): 5 s (bands at 4 k-points) and 9 s (bands at 127 k-points) on 4 vCPUs (AMD EPYC).", "r²SCAN+SOC single point with band energies (6 atoms, 80 k-points, with a search for the band edges over many further k-points): 6 s on 16 vCPUs (AMD EPYC).", "Together these used 3.4 vCPU-minutes."]}}